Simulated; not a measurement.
{"formula": "RhPtCu6", "space_group": "P4/mmm", "property": "optical response and colour of a metal", "method": {"name": "r²SCAN", "program": "dft", "known_error": "In our tests on 21 metals, its reflectance near 633 nm missed the measured one by 4 percentage points in the median, but by 19 to 28 in copper, TiN and AuAl₂, and in an earlier test by 38 in VN."}, "notes": ["The spectrum is that of independent particles, without local fields or spin–orbit coupling. The free electrons' damping isn't calculated, but taken as 0.1 eV. The transitions between bands are smeared by 0.1 eV, and their lifetimes, which would smooth peaks and dips, are left out.", "A reflectance is a flat surface's at normal incidence, and the colour is that of its mirror reflection in daylight. They and ε are means over polarisations. The film is free-standing and has that mean ε, and the sunlight is AM1.5G. The sphere is far smaller than the wavelength, and a value for a range is a mean over photon energy.", "r²SCAN puts the filled d bands of Cu too high, so any transitions from them begin too low, in a true metal by some tenths of an eV.", "The lowest plasmon is taken as the first energy at which ε₁ rises through zero with an ε₂ under 2, or under 5 if that zero is sharp."], "values": {"unscreened_plasma_energy_of_free_electrons_eV": 5.65, "polarisation_of_plasmon_and_onset": "none, as they are those of the mean ε", "lowest_plasmon_eV": null, "interband_onset_eV": null, "reflectance_percent": {"450 nm": 56, "550 nm": 61, "633 nm": 65, "650 nm": 65}, "permittivity_at_633_nm": {"ε1": -10, "ε2": 19}, "interband_ε2": {"0.5 eV": 64, "0.75 eV": 33, "1 eV": 31, "1.25 eV": 28, "1.5 eV": 26, "2 eV": 18, "3 eV": 12, "5 eV": 4.9}, "plasmonic_quality_−ε1/ε2_at_633_nm": 0.52, "colour_CIELAB": {"L*": 83, "a*": 1, "b*": 4, "C*": 5}, "sunlight_absorbed_by_an_opaque_piece_percent": 32, "daylight_through_a_10_nm_film_percent": 25, "width_of_hyperbolic_range_eV": 0.0, "absorption_of_a_small_sphere_in_water_um2_per_um3": {"400 to 700 nm": 17, "700 to 1350 nm": 4.5}, "mean_interband_ε2_from_800_to_2500_nm": 33}, "structure": {"cell": {"a": 3.669, "c": 7.318}, "sites": [["Rh", "1a", 0, 0, 0], ["Pt", "1b", 0, 0, 0.5], ["Cu", "1c", 0.5, 0.5, 0], ["Cu", "1d", 0.5, 0.5, 0.5], ["Cu", "4i", 0, 0.5, 0.2477]], "relaxed_in": "r²SCAN", "starting_structure": "a calculated one from the Alexandria database"}, "ground_state": {"method": "r²SCAN", "program": "dft", "energy_above_hull_meV_per_atom": 31, "magnetic_order": "none"}, "notes_on_the_results": {"notes": ["The free electrons' plasma energy is 5.65 eV (5.6 across c and 5.7 along c). The mean ε₁ first rises through zero at 7.98 eV, but with an ε₂ of 3.1 that is too damped to count as a plasmon. With such a loss a zero counts only if its width is under a fifth of its energy, and this one's width is 6.90 eV. The mean ε has no plasmon up to 24 eV.", "The mean ε₂ of the transitions between bands is already over 1 at 0.3 eV, the lowest energy that is looked at, so no onset is given.", "The absorption of a small sphere of it in water has no strong, clear peak between 0.5 and 5 eV, but rises to 83 μm² per μm³ by 5 eV. The sphere's plasmon needs ε₁ near −3.5 and a small ε₂.", "From 7.93 eV to 8 eV, the highest that is looked at, ε₁ is negative for one polarisation and positive for another. But to count as hyperbolic it has to be larger in size than ε₂ in both, and no such range is 0.05 eV wide. Within that stretch it comes nearest at 7.97 eV, where ε is −0.04 + 3.1i across c and 0.04 + 3.1i along c."]}, "run_times": {"this_property": ["r²SCAN single point with independent-particle optics (8 atoms, 576 k-points, 118 bands, k·p interpolation between the k-points): 3.2 min on 4 vCPUs (Intel Xeon)."]}}